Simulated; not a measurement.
{"formula": "La2PtZnIn", "space_group": "P2_1/m", "property": "orbital make-up of the electronic states", "method": {"name": "r²SCAN, with Löwdin's projections of the states", "program": "our DFT code", "known_error": "In our tests on 61 crystals, our DFT code and VASP agreed within 0.05 eV on a centre and 1 point on a share nine times in ten, but another choice of orbitals often changes a share by 10 to 60% of itself, and typically moves a centre by 0.1 eV, or by 0.3 for an early metal's d and 0.7 for a metal's p."}, "notes": ["Our DFT code projects the states on free atoms' orbitals, made orthogonal by Löwdin's method, and our own script averages over energy, so counts and shares are approximate.", "A shell's centre is the mean energy of the middle 80% of its filled states, over all its element's atoms, and its marks are the means around their 10% and 90% points. Its count includes its share of the bonds, so a formally empty shell has one too.", "In our tests against measurement (in arXiv:1505.05245 and arXiv:2007.11150), r²SCAN put the d states of Zn and Cd 1.6 to 3.2 eV too high.", "Energies are from the Fermi level, and states are counted down to −12 eV, or −17 for La 5d, Zn 3d, In 5s and In 5p. A shell may have gaps between its marks, so its centre is a mean and needn't be a level. Weight in a distant band can pull a mark far out, and the centre too.", "Densities of states are of both spins, and are converged to about 5%, except beside narrow peaks and in dips. Those at the Fermi level are averaged over about 0.1 eV, so beside a steep edge they take in its tail.", "The rest of the states lies in shells that aren't named, such as most elements' outer s, or in no orbital, as between the atoms. Most metals' empty p shells aren't projected on, so their neighbours' counts and shares take in part of that weight.", "The d shell of La is wide enough to take in part of the neighbours' states, so its weight in the filled states and at the Fermi level can be too high.", "The f shell of La is empty in the free atom, so its count is mixed in from other states, and its weight in the filled states and at the Fermi level depends much on the projection.", "These states are calculated without spin–orbit coupling, which would split In 5p and Pt 5d."], "values": {"filled_shells": {"La 5d": {"electrons_per_atom": 2.2, "centre_eV": -2.21, "lower_mark_eV": -5.2, "upper_mark_eV": -0.3}, "La 4f": {"electrons_per_atom": 0.2, "centre_eV": -1.85, "lower_mark_eV": -4.3, "upper_mark_eV": -0.2}, "Pt 5d": {"electrons_per_atom": 8.9, "centre_eV": -3.45, "lower_mark_eV": -4.5, "upper_mark_eV": -2.3}, "Zn 3d": {"electrons_per_atom": 9.9, "centre_eV": -7.26, "lower_mark_eV": -7.4, "upper_mark_eV": -7.1}, "In 5s": {"electrons_per_atom": 1.3, "centre_eV": -5.41, "lower_mark_eV": -7.4, "upper_mark_eV": -2.8}, "In 5p": {"electrons_per_atom": 2.6, "centre_eV": -1.5, "lower_mark_eV": -4.5, "upper_mark_eV": -0.4}}, "states_at_the_fermi_level_per_eV_per_atom": 0.56, "mean_states_per_eV_per_atom_in_ranges_from_the_fermi_level": {"−1.5 to 0 eV": 0.66, "−0.3 to 0 eV": 0.57, "0 to 0.3 eV": 0.54, "0 to 1.5 eV": 0.77}, "shares_at_the_fermi_level_percent": {"La 5d": 51, "In 5p": 20, "La 4f": 6, "Pt 5d": 5, "In 5s": 1, "the rest": 17}, "states_at_the_fermi_level_per_eV_per_atom_of_its_element": {"La 5d": 0.71, "La 4f": 0.089, "Pt 5d": 0.13, "Zn 3d": 0.009, "In 5s": 0.028, "In 5p": 0.55}}, "structure": {"cell": {"a": 7.447, "b": 4.628, "c": 7.938, "beta": 107.75}, "sites": [["La", "2e", 0.1409, 0.25, 0.3384], ["La", "2e", 0.2937, 0.25, 0.9502], ["Pt", "2e", 0.8816, 0.25, 0.9168], ["Zn", "2e", 0.554, 0.25, 0.6749], ["In", "2e", 0.6625, 0.25, 0.3503]], "relaxed_in": "r²SCAN", "starting_structure": "a calculated one from the Alexandria database"}, "ground_state": {"method": "r²SCAN", "program": "our DFT code", "energy_above_hull_meV_per_atom": 54, "magnetic_order": "none"}, "notes_on_the_results": {"notes": ["Within 1.5 eV of the Fermi level the density of states, per eV and atom and averaged over about 0.1 eV, is highest (1.16) at the upper end of that range. Within 1.5 eV of the Fermi level it is lowest (0.43) at the lower end of that range."]}, "run_times": {"this_property": ["Our DFT code, r²SCAN single point with density of states (10 atoms, 200 k-points, 1,260-point k-mesh for the density of states): 79 s on 16 vCPUs (Intel Xeon)."]}}